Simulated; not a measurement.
{"formula": "Sc3GaTe6", "space_group": "Cmc2_1", "property": "relaxed structure and formation energy", "method": {"name": "r²SCAN+rVV10", "program": "dft", "known_error": "On compounds with a large volume per atom in our tests, it missed measured formation enthalpies by 0.06 eV per atom and volumes by 1.7% on average. Its competing phases and elements may have used any of our builds. Put on one zero, their energies agreed within 0.13 meV per atom in nine of ten, but about one magnetic run in fifty ended in another state."}, "notes": ["A learned potential took the relaxation's first steps, and DFT finished it. No distortion of lower symmetry was looked for, except any that an order of spins or orbitals brings, so the crystal may be unstable against one.", "The values with spin–orbit coupling rest on a further run, with no atom moved. All the others leave it out.", "The hull is built from a list of measured and predicted phases of these elements, in the same method. Most of those were relaxed by a learned potential and then loosely by DFT, which in a few left the potential's cell as it was.", "In our tests the cohesive energies of 22 transition metals missed by 0.4 eV per atom on average, and a compound carries its elements' errors in proportion.", "A label such as Sc1 counts that element's sites, in the structure's order.", "The formation energy is relative to hcp Sc (ferromagnetic in r²SCAN+rVV10, unlike the real metal; the moments lower that metal by about 40 meV per Sc atom), α-Ga and trigonal Te.", "Our list of phases has no other structure of this formula, so none was compared.", "Without spin–orbit coupling, a narrow gap in r²SCAN+rVV10 of a compound of Sb, Te, Hg or Tl can be too wide as well as too narrow."], "caution": "Some of these results are doubtful; see the notes after them.", "values": {"formation_energy_eV_per_atom": -1.072, "energy_above_hull_meV_per_atom": 108, "cohesive_energy_eV_per_atom": 4.14, "band_gap_eV": 0.65, "gap_is_direct": false, "least_direct_gap_eV": 0.78, "density_g_per_cm3": 5.59, "volume_Å3_per_atom": 28.79, "magnetic_order": "none", "formation_energy_with_spin_orbit_eV_per_atom": -1.064, "band_gap_with_spin_orbit_eV": 0.58, "least_direct_gap_with_spin_orbit_eV": 0.7, "dimensions_of_bonding": 3, "is_polar": true, "nearest_neighbours_Å": {"Ga–Te": 2.59, "Sc–Te": 2.9}, "neighbours": {"Sc1 and Sc2": "7 Te at 2.90 to 3.26 Å", "Ga": "4 Te (1 at 2.59, 2 at 2.62 and 1 at 2.65 Å) [GaTe₄ tetrahedron, angles 97 to 120°]", "Te1 and Te4": "1 Ga at 2.59 to 2.62 Å and 3 Sc at 2.96 to 3.26 Å", "Te2": "1 Ga at 2.65 Å and 4 Sc (2 at 3.13 and 2 at 3.14 Å)", "Te3": "4 Sc at 2.90 to 3.01 Å"}, "shortest_distances_of_other_pairs_Å": {"Sc–Ga": 3.82}, "lowest_mixture_of_other_formulas": [{"formula": "Sc2Te3", "space_group": "Fddd", "share_of_atoms": 0.5, "formation_energy_eV_per_atom": -1.442, "structure_is_from": "the Materials Project"}, {"formula": "ScGaTe3", "space_group": "Pnma", "share_of_atoms": 0.5, "formation_energy_eV_per_atom": -0.919, "structure_is_by_analogy": true}], "energy_above_that_mixture_meV_per_atom": 108}, "structure": {"cell": {"a": 11.573, "b": 14.313, "c": 6.953}, "sites": [["Sc", "4a", 0, 0.0924, 0], ["Sc", "8b", 0.1816, 0.4036, 0.1103], ["Ga", "4a", 0, 0.2939, 0.6392], ["Te", "4a", 0, 0.2795, 0.2673], ["Te", "4a", 0, 0.4621, 0.7981], ["Te", "8b", 0.1647, 0.039, 0.3019], ["Te", "8b", 0.1721, 0.2251, 0.8376]], "relaxed_in": "r²SCAN+rVV10", "before_relaxation": {"source": "a calculated one from the Alexandria database", "space_group": "Cmc2_1", "cell": {"a": 11.65, "b": 14.408, "c": 7.008}, "sites": [["Sc", "4a", 0, 0.0923, 0], ["Sc", "8b", 0.1815, 0.4034, 0.1079], ["Ga", "4a", 0, 0.2938, 0.6366], ["Te", "4a", 0, 0.2785, 0.2611], ["Te", "4a", 0, 0.4634, 0.7961], ["Te", "8b", 0.1649, 0.0378, 0.3003], ["Te", "8b", 0.1726, 0.2252, 0.839]]}}, "notes_on_the_results": {"notes": ["With a gap as narrow as this crystal's, r²SCAN+rVV10 can put the wrong valley lowest, as it does in Ge.", "Through its 7 Te, Sc1 shares edges with 8 Sc and 1 Ga, and corners with 2 Sc and 1 Ga. Through its 7 Te, Sc2 shares a face with 1 Sc, edges with 5 Sc and 1 Ga, and corners with 5 Sc and 3 Ga. Through its 4 Te, Ga shares edges with 3 Sc, and corners with 7 Sc.", "No moments survive from a start with parallel spins.", "The band gap is indirect, from the zone-boundary point k = (0, 1, 0) to a point near k = (0, 0, 0.31). The least direct gap lies at the zone-boundary point k = (0, 1, 0). Here k is in the reciprocal axes of the conventional cell."]}, "run_times": {"relaxation_and_ground_state": ["The learned potential PET-MAD, first guess at the structure, which DFT may not use (20 atoms): 14 s on 4 vCPUs (AMD EPYC).", "r²SCAN+rVV10 single point, 2 runs (20 atoms): 27 s (24 k-points) and 54 s (16 k-points, spin-polarised) on 4 vCPUs (AMD EPYC).", "r²SCAN+rVV10 single point (20 atoms, 64 k-points): 17 s on 16 vCPUs (AMD EPYC).", "r²SCAN+rVV10 relaxation (20 atoms, 48 k-points, 5 steps): 40 s on 16 vCPUs (AMD EPYC).", "r²SCAN+rVV10 single point with band energies, 3 runs (20 atoms, 48 k-points): from 20 s (bands at 7 k-points) to 42 s (bands at 67 k-points) on 16 vCPUs (AMD EPYC), summing to 84 s.", "r²SCAN+rVV10+SOC single point with band energies (20 atoms, 24 k-points, bands at 12 k-points): 70 s on 16 vCPUs (AMD EPYC).", "Together these used 63 vCPU-minutes."]}}